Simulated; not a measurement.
{"formula": "InAlAs2", "space_group": "R3m", "property": "surface energy and band edges", "of": {"face": "(1 0 -1 1)", "terminations": ["As, with Al at 0.42 Å beneath it as cut", "In, with As at 0.46 Å beneath it as cut"]}, "method": {"name": "r²SCAN+rVV10 on a slab", "program": "dft"}, "notes": ["The cut breaks 7.0 In–As (2.59 Å) and 3.5 Al–As (2.51 Å) bonds per nm², for the two new faces together.", "The slab's two sides differ, so its energy and stress are their means, and any pair of numbers is in the order of the terminations.", "The slab is bare and stoichiometric. A learned potential (PET-OMat) chose its cut."], "caution": "Some of these results are doubtful; see the notes after them.", "values": {"mean_surface_energy_J_per_m2": null, "ionisation_energy_eV": null, "electron_affinity_eV": null}, "structure": {"cell": {"a": 4.149, "c": 20.368}, "sites": [["In", "3a", 0, 0, 0], ["Al", "3a", 0, 0, 0.4989], ["As", "3a", 0, 0, 0.1293], ["As", "3a", 0, 0, 0.6186]], "relaxed_in": "r²SCAN+rVV10", "starting_structure": "a guess, made by putting other elements into another crystal's structure, and relaxing or resizing it with learned potentials", "slab": {"atoms": 48, "thickness_A": 21.2, "surface_cell": {"a": 7.2, "b": 8.3, "gamma": 73.3}}}, "ground_state": {"method": "r²SCAN+rVV10", "program": "dft", "energy_above_hull_meV_per_atom": 25, "magnetic_order": "none"}, "notes_on_the_results": {"notes": ["As cut, the slab has an electric field inside, from a polar cut or from charge that passes between its sides, and it wasn't relaxed. Another termination of this face needn't have one. Such a field tilts a slab's levels, and makes its energy depend on its thickness. So its figures are unreliable, and none is given as a value.", "The remaining notes are on the crystal's structure and ground state.", "The crystal lies 25 meV per atom above another structure of this formula, one from Alexandria in space group I-42d.", "At its size, the gap in r²SCAN+rVV10 is typically 20 to 40% too narrow, by our tests, and can be under half the real one."], "on_the_method": {"known_error": "None applies, since it gives no value."}}, "run_times": {"this_property": ["The learned potential PET-OMat, first guess at the structure, which DFT may not use (4 atoms): 11 s on 4 vCPUs (Intel Xeon).", "The learned potential PET-OMat, screening and relaxations of candidate slabs, 5 runs (at most 128 atoms): from 31 s (1 face) to 2.7 min (12 faces) on 16 vCPUs (AMD EPYC), summing to 5.5 min.", "r²SCAN+rVV10 relaxation in a fixed cell, 4 runs (cell with vacuum): from 29 s (28 atoms, 9 k-points, 4 steps) to 73 s (40 atoms, 12 k-points, 6 steps) on 16 vCPUs (AMD EPYC), summing to 3.0 min.", "r²SCAN+rVV10 single point, 19 runs: from 18 s (24 atoms, 15 k-points, cell with vacuum) to 3.5 min (56 atoms, 56 k-points, cell with vacuum) on 16 vCPUs, summing to 20 min.", "r²SCAN+rVV10 single point, 9 runs: from 8 s (4 atoms, 108 k-points) to 86 s (4 atoms, 2,240 k-points) on 4 vCPUs (AMD EPYC), summing to 3.5 min.", "r²SCAN+rVV10 single point with band energies, 2 runs (40 atoms, cell with vacuum): 51 s (9 k-points, bands at 20 k-points) and 79 s (21 k-points, bands at 21 k-points) on 16 vCPUs (AMD EPYC).", "r²SCAN+rVV10 single point with band energies, 2 runs (4 atoms, bands at 1 k-point): 6 s (64 k-points) and 7 s (196 k-points) on 4 vCPUs (AMD EPYC).", "HSE06 single point with band energies (4 atoms, 196 k-points, bands at 1 k-point): 18 s on 16 vCPUs (AMD EPYC).", "HSE06 single point, 2 runs (28 atoms, cell with vacuum): 4.6 min (4 k-points) and 9.3 min (8 k-points) on 16 vCPUs (AMD EPYC).", "Together these used 12 vCPU-hours.", "These runs were for 7 cuts of its faces together."]}}